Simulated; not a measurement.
{"material": "amorphous Fe₆₇B₂₆P₇", "nominal_atomic_percent": {"B": 26.0, "Fe": 67.0, "P": 7.0}, "how_its_cells_were_made": "The learned potential PET-OMat-S 1.0 cooled 4 melts of about 100 atoms (starting temperature 2300 to 2500 K) at 63 to 69 K/ps, with its pressure corrected to DFT's, to 45% of their starting temperature, and then to 300 K in a few ps. VASP, in r²SCAN at one k-point, with collinear spin from a ferromagnetic start, then relaxed each glass's atoms and volume at 0 K. So fast a quench leaves more disorder than a real glass has, and the composition may really crystallise or unmix.", "cell": "Number 2 of 3. One cell's values scatter about the glass's.", "atoms_in_the_cell": {"B": 27, "Fe": 69, "P": 7}, "structure": {"method": "A learned potential's quench, relaxed in r²SCAN by VASP.", "cubic_cell_side_angstrom": 10.105, "positions_angstrom": {"B": [[2.7, 8.15, 1.06], [6.04, 4.38, 4.54], [1.49, 0.92, 9.55], [0.73, 6.83, 8.42], [10.09, 7.35, 0.01], [8.16, 5.62, 1.73], [2.08, 6.75, 2.13], [8.23, 3.88, 9.07], [2.84, 4.89, 6.13], [9.76, 4.75, 5.45], [4.73, 7.43, 7.63], [7.18, 8.64, 1.7], [8.45, 6.93, 0.65], [7.44, 3.23, 4.12], [3.22, 5.01, 9.83], [0.91, 4.14, 0.54], [2.24, 7.72, 5.8], [4.8, 7.47, 3.39], [8.05, 5.44, 8.03], [8.64, 1.89, 1.11], [3.71, 0.27, 6.88], [4.48, 9.24, 3.84], [7.69, 9.54, 8.84], [0.44, 3.92, 2.31], [3.12, 1.64, 5.96], [8.18, 0.83, 9.91], [5.47, 0.49, 3.15]], "Fe": [[6.69, 6.82, 7.29], [7.11, 5.44, 9.98], [4.85, 4.16, 0.83], [8.7, 8.97, 0.44], [2.44, 4.75, 1.78], [1.36, 4.21, 4.13], [4.95, 0.61, 5.19], [4.98, 5.97, 9.09], [3.4, 0.92, 3.34], [1.61, 2.29, 1.87], [1.74, 0.81, 7.41], [0.57, 8.27, 4.46], [4.8, 9.08, 1.65], [9.67, 0.15, 8.47], [9.81, 0.32, 5.28], [5.53, 9.33, 7.58], [3.01, 8.68, 7.45], [1.09, 5.98, 6.3], [4.88, 1.8, 7.36], [6.47, 7.92, 9.81], [6.56, 6.51, 4.48], [2.78, 8.43, 3.14], [1.64, 3.23, 6.56], [8.94, 3.83, 1.08], [8.01, 9.02, 6.91], [3.87, 3.37, 5.14], [6.33, 4.03, 8.1], [6.04, 0.29, 9.73], [3.58, 0.52, 9.13], [8.84, 6.73, 5.86], [4.43, 7.92, 5.53], [0.2, 5.9, 1.74], [7.09, 0.67, 1.83], [4.0, 8.27, 9.54], [6.28, 2.83, 5.87], [3.84, 3.99, 7.91], [2.5, 0.06, 1.12], [4.04, 6.59, 1.4], [2.95, 6.36, 7.74], [8.97, 9.67, 2.91], [6.77, 4.27, 2.34], [10.08, 2.58, 9.4], [6.34, 6.76, 1.93], [9.44, 2.1, 3.01], [4.59, 1.55, 1.36], [0.07, 0.62, 0.96], [9.14, 2.82, 5.24], [0.58, 8.4, 6.97], [1.38, 8.85, 9.35], [2.62, 2.81, 9.85], [9.46, 4.09, 7.38], [4.96, 5.4, 6.21], [8.84, 4.66, 3.53], [7.01, 2.71, 0.22], [6.47, 8.83, 3.53], [5.57, 2.55, 3.4], [0.69, 8.31, 1.76], [1.89, 6.52, 0.04], [7.78, 1.89, 8.07], [4.71, 5.19, 3.3], [2.42, 9.75, 5.26], [8.7, 7.48, 8.56], [2.89, 6.28, 4.41], [7.61, 4.76, 5.95], [1.51, 4.64, 8.54], [8.61, 7.25, 2.98], [9.62, 5.4, 9.49], [7.38, 1.05, 4.24], [1.48, 1.87, 4.64]], "P": [[4.97, 2.43, 9.4], [9.92, 1.87, 7.05], [3.48, 3.22, 2.86], [6.78, 0.72, 6.42], [0.29, 6.17, 4.12], [1.14, 0.14, 3.13], [8.25, 8.65, 4.77]]}}, "density": {"method": "The volume that VASP's r²SCAN gave after the learned potential's quench.", "known_error": "Against 31 measured amorphous metals it was 3% high on average, and its root-mean-square error in a change was 9%.", "g_per_cm3": 7.02}}